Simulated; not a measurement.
{"formula": "LuFe2O4", "space_group": "Pm", "property": "infrared spectrum", "method": {"name": "r²SCAN+U (U = 2.5 eV on Fe), from the harmonic vibrations at Γ and the Born charges, with those charges from Berry phases, and with the electronic permittivity in HSE06", "program": "dft", "known_error": "In our tests of r²SCAN on 200 measured infrared and Raman lines of 41 crystals, half of the frequencies were within 1.6% and nine in ten within 7%, soft ones worst, but no intensity was compared with a measurement; none of those tests was on a magnet."}, "notes": ["In our tests HSE06's electronic permittivity was 5% below the measured one in MnO, and 7 to 25% below PBEsol+U's in four oxides.", "By symmetry, the optical modes are 26A′ + 13A″, seen in both Raman and infrared spectra.", "Only a few kinds of bond are examined in naming a mode's motion, so it may also stretch others.", "The magnetic order has less symmetry than the atoms, and the modes are averaged over its domains, so any splitting that it causes is left out.", "The lines are at their harmonic, transverse frequencies. Stability away from Γ wasn't calculated. Intensities are areas, averaged over directions and for a mole of the formula as it's written. A relative one has the largest as 100. Brackets give the direction of the field that is absorbed. Only the main shares of the kinetic energy are given.", "The remaining notes are on the crystal's structure and ground state.", "In our tests on oxides, the gap in r²SCAN with a U missed measured ones by 0.5 eV on average, and was about as often too wide as too narrow.", "r²SCAN+U can choose the wrong magnetic order, or give one to a crystal that really has none."], "caution": "The crystal's structure or ground state is in some doubt; see the notes after the results.", "structure": {"cell": {"a": 5.82, "b": 3.249, "c": 8.389, "beta": 100.3}, "sites": [["Lu", "1a", 0, 0, 0], ["Lu", "1b", 0.4623, 0.5, 0.8685], ["Fe", "1a", 0.123, 0, 0.5658], ["Fe", "1a", 0.6607, 0, 0.5723], ["Fe", "1b", 0.3322, 0.5, 0.3062], ["Fe", "1b", 0.7997, 0.5, 0.293], ["O", "1a", 0.0861, 0, 0.313], ["O", "1a", 0.2049, 0, 0.8014], ["O", "1a", 0.5611, 0, 0.3299], ["O", "1a", 0.6895, 0, 0.7999], ["O", "1b", 0.2609, 0.5, 0.0732], ["O", "1b", 0.3939, 0.5, 0.5581], ["O", "1b", 0.7742, 0.5, 0.0631], ["O", "1b", 0.8711, 0.5, 0.539]], "relaxed_in": "r²SCAN+U (U = 2.5 eV on Fe)", "starting_structure": "a calculated one from the Open Quantum Materials Database"}, "values": {"infrared_active_lines": 39, "strongest_line_cm-1": 242, "its_intensity_km_per_mol": 1014, "total_intensity_km_per_mol": 6631, "highest_polar_longitudinal_frequency_cm-1": 725, "lines": [{"frequency_cm-1": 90, "symmetry": "A′ (⊥ b)", "relative_intensity": 1, "raman_active": true, "kinetic_energy": "Fe 57%, Lu 36%"}, {"frequency_cm-1": 94, "symmetry": "A″ (∥ b)", "relative_intensity": 11, "raman_active": true, "kinetic_energy": "Fe 66%, Lu 28%"}, {"frequency_cm-1": 105, "symmetry": "A′ (⊥ b)", "relative_intensity": 8, "raman_active": true, "kinetic_energy": "Lu 61%, Fe 35%"}, {"frequency_cm-1": 115, "symmetry": "A″ (∥ b)", "relative_intensity": 0, "raman_active": true, "kinetic_energy": "Lu 57%, Fe 39%"}, {"frequency_cm-1": 123, "symmetry": "A″ (∥ b)", "relative_intensity": 0, "raman_active": true, "kinetic_energy": "Fe 59%, Lu 37%"}, {"frequency_cm-1": 129, "symmetry": "A′ (⊥ b)", "relative_intensity": 0, "raman_active": true, "kinetic_energy": "Fe 77%, Lu 20%"}, {"frequency_cm-1": 132, "symmetry": "A″ (∥ b)", "relative_intensity": 11, "raman_active": true, "kinetic_energy": "Fe 89%"}, {"frequency_cm-1": 153, "symmetry": "A′ (⊥ b)", "relative_intensity": 9, "raman_active": true, "kinetic_energy": "Fe 74%"}, {"frequency_cm-1": 155, "symmetry": "A″ (∥ b)", "relative_intensity": 0, "raman_active": true, "kinetic_energy": "Fe 93%"}, {"frequency_cm-1": 155, "symmetry": "A′ (⊥ b)", "relative_intensity": 7, "raman_active": true, "kinetic_energy": "Lu 50%, Fe 42%"}, {"frequency_cm-1": 192, "symmetry": "A′ (⊥ b)", "relative_intensity": 16, "raman_active": true, "kinetic_energy": "Fe 38%, Lu 34%, O 28%"}, {"frequency_cm-1": 194, "symmetry": "A′ (⊥ b)", "relative_intensity": 9, "raman_active": true, "kinetic_energy": "Fe 46%, Lu 42%"}, {"frequency_cm-1": 242, "symmetry": "A″ (∥ b)", "relative_intensity": 100, "raman_active": true, "kinetic_energy": "O 83%", "motion": "stretches Fe–O"}, {"frequency_cm-1": 244, "symmetry": "A′ (⊥ b)", "relative_intensity": 68, "raman_active": true, "kinetic_energy": "O 62%, Fe 33%"}, {"frequency_cm-1": 254, "symmetry": "A′ (⊥ b)", "relative_intensity": 40, "raman_active": true, "kinetic_energy": "Fe 52%, O 45%", "motion": "stretches Fe–O"}, {"frequency_cm-1": 272, "symmetry": "A′ (⊥ b)", "relative_intensity": 28, "raman_active": true, "kinetic_energy": "Fe 69%, O 23%"}, {"frequency_cm-1": 280, "symmetry": "A′ (⊥ b)", "relative_intensity": 4, "raman_active": true, "kinetic_energy": "Fe 59%, O 36%"}, {"frequency_cm-1": 285, "symmetry": "A″ (∥ b)", "relative_intensity": 0, "raman_active": true, "kinetic_energy": "O 98%", "motion": "stretches Fe–O"}, {"frequency_cm-1": 310, "symmetry": "A′ (⊥ b)", "relative_intensity": 1, "raman_active": true, "kinetic_energy": "O 81%"}, {"frequency_cm-1": 334, "symmetry": "A′ (⊥ b)", "relative_intensity": 0, "raman_active": true, "kinetic_energy": "O 86%"}, {"frequency_cm-1": 339, "symmetry": "A″ (∥ b)", "relative_intensity": 54, "raman_active": true, "kinetic_energy": "O 94%", "motion": "stretches Fe–O"}, {"frequency_cm-1": 343, "symmetry": "A′ (⊥ b)", "relative_intensity": 46, "raman_active": true, "kinetic_energy": "O 90%"}, {"frequency_cm-1": 350, "symmetry": "A′ (⊥ b)", "relative_intensity": 9, "raman_active": true, "kinetic_energy": "O 78%, Fe 19%"}, {"frequency_cm-1": 351, "symmetry": "A″ (∥ b)", "relative_intensity": 1, "raman_active": true, "kinetic_energy": "O 100%"}, {"frequency_cm-1": 362, "symmetry": "A′ (⊥ b)", "relative_intensity": 12, "raman_active": true, "kinetic_energy": "O 83%, Fe 16%", "motion": "stretches Fe–O"}, {"frequency_cm-1": 377, "symmetry": "A″ (∥ b)", "relative_intensity": 17, "raman_active": true, "kinetic_energy": "O 92%"}, {"frequency_cm-1": 387, "symmetry": "A″ (∥ b)", "relative_intensity": 0, "raman_active": true, "kinetic_energy": "O 95%"}, {"frequency_cm-1": 416, "symmetry": "A′ (⊥ b)", "relative_intensity": 48, "raman_active": true, "kinetic_energy": "O 81%, Fe 18%", "motion": "stretches Fe–O"}, {"frequency_cm-1": 421, "symmetry": "A″ (∥ b)", "relative_intensity": 0, "raman_active": true, "kinetic_energy": "O 100%"}, {"frequency_cm-1": 423, "symmetry": "A″ (∥ b)", "relative_intensity": 0, "raman_active": true, "kinetic_energy": "O 98%", "motion": "stretches Fe–O"}, {"frequency_cm-1": 436, "symmetry": "A′ (⊥ b)", "relative_intensity": 31, "raman_active": true, "kinetic_energy": "O 89%", "motion": "stretches Fe–O"}, {"frequency_cm-1": 466, "symmetry": "A′ (⊥ b)", "relative_intensity": 57, "raman_active": true, "kinetic_energy": "O 82%, Fe 18%", "motion": "stretches Fe–O"}, {"frequency_cm-1": 478, "symmetry": "A′ (⊥ b)", "relative_intensity": 1, "raman_active": true, "kinetic_energy": "O 97%", "motion": "stretches Fe–O"}, {"frequency_cm-1": 497, "symmetry": "A′ (⊥ b)", "relative_intensity": 1, "raman_active": true, "kinetic_energy": "O 97%"}, {"frequency_cm-1": 517, "symmetry": "A′ (⊥ b)", "relative_intensity": 21, "raman_active": true, "kinetic_energy": "O 81%, Fe 19%", "motion": "stretches Fe–O"}, {"frequency_cm-1": 566, "symmetry": "A′ (⊥ b)", "relative_intensity": 6, "raman_active": true, "kinetic_energy": "O 99%"}, {"frequency_cm-1": 596, "symmetry": "A′ (⊥ b)", "relative_intensity": 30, "raman_active": true, "kinetic_energy": "O 97%", "motion": "stretches Fe–O"}, {"frequency_cm-1": 602, "symmetry": "A′ (⊥ b)", "relative_intensity": 2, "raman_active": true, "kinetic_energy": "O 93%", "motion": "stretches Fe–O"}, {"frequency_cm-1": 713, "symmetry": "A′ (⊥ b)", "relative_intensity": 0, "raman_active": true, "kinetic_energy": "O 89%", "motion": "stretches Fe–O"}]}, "ground_state": {"method": "r²SCAN+U", "program": "dft", "energy_above_hull_meV_per_atom": 27, "magnetic_order": "antiferromagnetic"}, "notes_on_the_results": {"notes": ["The Born charges, as means over directions and each element's atoms, are 3.87 for Lu, 2.97 for Fe and −2.45 for O. A line's dipole needn't follow from the mean Born charges, since their principal values run from −0.28 to 5.84 for Fe and from −4.53 to 0.24 for O.", "The remaining notes are on the crystal's structure and ground state.", "Another structure of this formula, one from the Materials Project in space group P-1, lies 7 meV per atom below the crystal.", "The lowest calculated mixture of competing phases rests on the fitted energy of Fe, with which that metal's compounds are usually off by 0.1 eV for each of its atoms, and seldom by over 0.3. Alloys and other metal-rich compounds of Fe are left out in r²SCAN+U, and one of them might lower the mixture.", "In its magnetic order, a distortion shifts atoms by up to 0.02 Å, which is averaged out in the structure that is given."]}, "run_times": {"this_property": ["r²SCAN+U finite-difference Γ-point phonons with their ground state (28 atoms, 72 k-points, spin-polarised): 89 min on 16 vCPUs (Intel Xeon).", "r²SCAN+U single point with Berry-phase polarisation, 85 runs (28 atoms, 210 k-points, spin-polarised): 2.1 to 11 min each on 16 vCPUs, summing to 6.1 h.", "HSE06 single point (28 atoms, 24 k-points, spin-polarised): 17 min on 16 vCPUs (Intel Xeon).", "HSE06 DFPT permittivity and Born charges with their ground state (28 atoms, 24 k-points, further k-points of its own for the field's response, spin-polarised): 56 min on 32 vCPUs (Intel Xeon).", "Together these used 156 vCPU-hours."]}}